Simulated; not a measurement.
{"formula": "Nb6O", "space_group": "C2/m", "property": "surface energy and work function", "of": {"face": "(0 0 1)", "terminations": ["O, with 2 Nb at 1.18 Å beneath it as cut", "2 Nb, with Nb at 0.20 Å beneath it as cut"]}, "method": {"name": "r²SCAN on a slab", "program": "dft", "known_error": "In our r²SCAN tests, work functions were 0.2 eV too low on average and up to 0.7 (37 faces of 16 crystals), and five elements' mean surface energies within 21% of measurement; compounds' are untested."}, "notes": ["The surface stress is rough: in our test on one face of a metal, it went from 0.8 to 1.9 N/m with the mesh and the thickness.", "The cut breaks 38.0 Nb–Nb (2.89 to 3.29 Å) and 12.7 Nb–O (2.07 to 2.25 Å) bonds per nm², for the two new faces together.", "The slab's two sides differ, so its energy and stress are their means, and any pair of numbers is in the order of the terminations.", "The slab is bare and stoichiometric. A learned potential (PET-OMat) chose its cut and starting positions, from which r²SCAN relaxed it, with its middle held. A reconstruction may have been missed, and no other thickness was tried."], "values": {"mean_surface_energy_J_per_m2": 2.15, "work_function_eV": [4.29, 4.5], "mean_tensile_surface_stress_averaged_over_directions_N_per_m": 3.2, "outer_atoms_move_out_from_slab_middle_A": [{"O": -0.15}, {"Nb": -0.18}]}, "structure": {"cell": {"a": 4.896, "b": 9.68, "c": 4.883, "beta": 96.1}, "sites": [["Nb", "4i", 0.2865, 0, 0.7164], ["Nb", "8j", 0.2416, 0.1653, 0.2432], ["O", "2a", 0, 0, 0]], "relaxed_in": "r²SCAN", "starting_structure": "a guess, made by putting other elements into another crystal's structure, and relaxing or resizing it with learned potentials", "slab": {"atoms": 21, "thickness_A": 14.6, "surface_cell": {"a": 4.9, "b": 5.42, "gamma": 116.8}}}, "ground_state": {"method": "r²SCAN", "program": "dft", "energy_above_hull_meV_per_atom": 12, "magnetic_order": "none"}, "notes_on_the_results": {"notes": ["Another cut of this face gives 2.12 J/m²."]}, "run_times": {"this_property": ["The learned potential PET-OMat, first guess at the structure, which DFT may not use (7 atoms): 7 s on 4 vCPUs (Intel Xeon).", "The learned potential PET-OMat, screening and relaxations of candidate slabs, 3 runs (at most 112 atoms): from 38 s (1 face) to 3.5 min (14 faces) on 16 vCPUs (AMD EPYC), summing to 4.9 min.", "r²SCAN relaxation in a fixed cell, 7 runs (cell with vacuum): from 32 s (21 atoms, 64 k-points, 5 steps) to 4.5 min (56 atoms, 28 k-points, 10 steps) on 16 vCPUs (AMD EPYC), summing to 12 min.", "r²SCAN single point, 13 runs: from 10 s (7 atoms, 2,016 k-points) to 2.8 min (56 atoms, 60 k-points, cell with vacuum) on 16 vCPUs (AMD EPYC), summing to 14 min.", "Together these used 8.2 vCPU-hours.", "These runs were for 7 cuts of its faces together."]}}